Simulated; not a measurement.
{"formula": "HfRh2Pd", "space_group": "P4/mmm", "property": "plasma frequency and Fermi velocity", "method": {"name": "r²SCAN", "program": "The DFT code and BoltzTraP2 26.3.1", "known_error": "In our tests on 28 metals, its plasma frequencies missed the measured ones by 13% in the median and were mostly too high, most of all in the magnets Fe and FeSn, at 1.7 and 2.6 times the measured."}, "notes": ["BoltzTraP2 interpolated the bands from 308 irreducible k-points. The sums over the Fermi surface are at 300 K, without spin–orbit coupling. The plasma frequency is Drude's, unscreened. All electrons are taken to have one mean free path λ, which isn't calculated. Correlations that make electrons heavier are left out."], "values": {"plasma_frequency_eV": 5.37, "rms_fermi_velocity_1e5_m_per_s": 4.52, "resistivity_times_mean_free_path_1e-16_ohm_m2": 8.28, "lowest_plasma_frequency_eV": 5.16, "highest_plasma_frequency_eV": 5.47, "resistivity_times_mean_free_path_along_best_axis_1e-16_ohm_m2": 7.89, "resistivity_times_mean_free_path_along_worst_axis_1e-16_ohm_m2": 9.17}, "structure": {"cell": {"a": 3.977, "c": 3.854}, "sites": [["Hf", "1a", 0, 0, 0], ["Rh", "2e", 0, 0.5, 0.5], ["Pd", "1c", 0.5, 0.5, 0]], "relaxed_in": "r²SCAN", "starting_structure": "a calculated one from the Alexandria database"}, "ground_state": {"method": "r²SCAN", "program": "dft", "energy_above_hull_meV_per_atom": 41, "magnetic_order": "none"}, "notes_on_the_results": {"notes": ["The plasma frequency is 5.47 eV in the ab plane and 5.16 along c, with a root mean square of 5.37. On their own k-mesh, these sums have 0.82 states per eV and atom at the Fermi level.", "The resistivity times λ is 7.89 × 10⁻¹⁶ Ω m² in the ab plane and 9.17 along c, with a harmonic mean of 8.28."]}, "run_times": {"this_property": ["r²SCAN single point with band energies, 3 runs (4 atoms, 686 k-points): from 11 s (bands at 128 k-points) to 17 s (bands at 320 k-points) on 4 vCPUs, summing to 40 s.", "BoltzTraP2, band interpolation and Boltzmann transport, 2 runs (4 atoms, 5 bands): 7 s (128 irreducible k-points) and 9 s (308 irreducible k-points) on 4 vCPUs (AMD EPYC).", "Together these used 3.7 vCPU-minutes."]}}